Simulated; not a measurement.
{"fragment": "Ti(CH3NCH2)(N(CH3)2)Cl2", "formula": "TiC4H11N2Cl2", "face": "Ti₅Si₃(0001)", "about": "Part of a network of reactions for the thermal atomic layer deposition of Ti5Si3 on itself. The slab was cut from the crystal at rev-vdW-DF2's lattice (a = 7.444, c = 5.105 Å), and is 7.7 Å thick, with its lowest 53% of atoms held and Si and Ti outermost. In rev-vdW-DF2 it had the lowest surface energy of 13 endings of 3 low-index faces that aren't polar, each in its smallest cell, at chemical potentials midway between those of the film's equilibria with its two neighbouring solids. It's a magnet in rev-vdW-DF2, with up to 0.3 μB on an atom, and the learned potentials that proposed its structures take no spin. In rev-vdW-DF2's tests of this slab with Cl, CO and an adatom, a finer k-mesh than the energies' moved an energy of adsorption by up to 0.005 eV (0.2%), and more held layers by 0.08 eV (3.8%), where the percentages are of those energies' mean size. The moments lie in the slab's held underside, and the calculated crystal has none. They vary by a few μB a cell with the method and the k-mesh, at little cost in energy. r²SCAN+rVV10 would make the clean slab a stronger magnet, and 10 meV an atom lower than without spin, but that state isn't used.", "method": "Plane-wave PAW DFT. rev-vdW-DF2 made the structures and vibrations, from starts that learned potentials proposed, and r²SCAN+rVV10, optB88-vdW and RPBE are single points on those structures. optB88-vdW is close kin to rev-vdW-DF2, so their agreement shows little, and RPBE has no dispersion, so it binds large fragments too weakly. A star marks what is adsorbed. Each fragment is alone in its cell on a clean face, where a film that grows is crowded and rough. Energies are electronic, with no zero-point energy unless they say so. The slab is Ti54Si36, with its lowest 48 atoms held, in a cell of 1.44 nm² by 27.5 Å, with a dipole correction. Its k-mesh is 2×2 shifted for structures and 3×3 shifted for energies, which are extrapolated from a Gaussian smearing of 0.2 eV. Each energy had a search for lower electronic states. rev-vdW-DF2's also tested for a magnet, and the other methods have spin only where it found one. Free molecules and solids were relaxed in rev-vdW-DF2 too, in cells and meshes of their own, and each method has one cutoff for them and the slab. Atoms count as bonded within 1.22 times the sum of their covalent radii plus 0.1 Å, and hollows of different stacking aren't told apart. Wavenumbers are with the slab held still, so by the reduced mass the stretch of a bond to one of its atoms is too low, by up to about half where that atom is much the lighter.", "search": "The learned potential PET-MAD relaxed 112 starts, which were made by docking it at random sites. It then tried 96 changes to the lowest. Another learned potential relaxed 144 more starts. DFT relaxed 4 of the proposed structures.", "known_errors": ["Against 9 binding energies of H, O and small molecules on Ru, Rh and Ir, derived from measurements, the mean absolute error was 0.33 eV (29% of the mean size) in rev-vdW-DF2, 0.49 (43%) in r²SCAN+rVV10, 0.33 (29%) in optB88-vdW and 0.29 (25%) in RPBE. In rev-vdW-DF2, all of them were too strong. RPBE's error is mostly that of NH₃ and two alkanes, which it binds too weakly or not at all. In rev-vdW-DF2, 7 differences between them of over 0.2 eV (0.61 on average) were 25% off, and 100% had the right sign. So rev-vdW-DF2 missed our pass mark (0.2 eV and 25%, with differences under 50% off and 85% right in sign). Trends between faces are barely tested. No measured case had a halogen, a precursor or a large ligand, or was on Mo or a compound.", "In all 26 whole reactions that were checked against tabulated enthalpies (of metal halides, carbonyls and RuO₄), all four methods put the way from the gaseous precursor to the film too far uphill, by a mean 1.6 to 1.9 eV a molecule (47% to 57% of the mean size). Their spread doesn't show this error, and how it's shared among the steps is unknown.", "A random 75 early fragments were searched again, about three times as hard and from another seed. In rev-vdW-DF2 that found a state over 0.1 eV lower (3% of a mean formation energy) in 6 of them, by at most 0.8 eV. The larger ones among them had had about 50 to 65 starts on PET-MAD, where later ones have 112."], "first_starts_that_became_something_else_on_PET-MAD": {"Ti(CH3NCH2)(N(CH3)2)Cl* + Cl*": 38, "Ti(N(CH3)2)Cl2* + CH3NCH2*": 4, "Ti(CH3NCH2)Cl2* + N(CH3)2*": 2, "Ti(N(CH3)2)(CH3NCH)Cl* + Cl* + H*": 2, "others": 2}, "formation_energy_eV": {"reaction": "Ti(solid) + 4 CH4(g) + 2 NH3(g) + 2 HCl(g) → Ti(CH3NCH2)(N(CH3)2)Cl2* + 6.5 H2(g)", "rev-vdW-DF2": -3.24, "r²SCAN+rVV10": -3.13, "optB88-vdW": -3.5, "RPBE": 0.13, "range": "3.63 eV, 145% of their mean size (0.37 eV without RPBE)", "signs": "differ, but only by RPBE's"}, "in_rev-vdW-DF2": {"bonded": "Ti to 2 Si and 3 Ti; C to 2 Ti; N to 1 Ti (×2); Cl to 1 Ti", "bonds_to_the_slab_Å": {"Ti1–Si(s)": [2.72, 3.09], "Ti1–Ti(s)": [3.1, 3.11, 3.26], "C2–Ti(s)": [2.27, 2.41], "N5–Ti(s)": [2.04], "N14–Ti(s)": [2.12], "Cl20–Ti(s)": [2.4]}, "own_bonds_Å": {"Ti1–N5": 2.19, "C2–N5": 1.47, "N5–C6": 1.48, "Ti1–N14": 2.14, "C10–N14": 1.49, "N14–C15": 1.49, "Ti1–Cl19": 2.32, "Ti1–Cl20": 2.6}, "bader_charge_e": -1.1, "bader_charges_e": {"Ti1": 1.68, "C2": -0.18, "N5": -1.14, "C6": 0.3, "C10": 0.27, "N14": -1.15, "C15": 0.27, "Cl19": -0.58, "Cl20": -0.66}, "work_function_eV": {"clean": 4.54, "with_it": 4.58}, "d_band_centre_of_the_bonded_atoms_when_clean_eV": 1.0, "moment_of_the_cell_μB": {"clean": 2.07, "with_it": 1.14}, "largest_move_of_a_slab_atom_Å": 0.34, "wavenumbers_cm-1": "55 75 79 93 126 131 150 163 167 187 205 214 239 246 250 257 275 284 288 314 343 396 419 458 498 532 627 824 863 987 1004 1052 1069 1075 1088 1104 1137 1180 1184 1329 1371 1389 1396 1416 1419 1421 1426 1434 1437 2629 2794 2882 2903 2907 2950 2967 2977 3008 3010 3016", "poses_and_their_eV_above_it_on_the_structures_mesh": [["Ti to 2 Si and 3 Ti; C to 2 Ti; N to 1 Ti (×2); Cl to 1 Ti", 0.0], ["Ti to 2 Si and 2 Ti; C to 3 Ti; N to 1 Ti; Cl to 1 Ti (×2)", 0.26]], "structure_Å": "Ti1 0.00 0.00 1.82; C2 -3.32 0.09 1.51; H3 -4.16 0.58 2.05; H4 -3.32 -0.99 1.86; N5 -2.06 0.76 1.84; C6 -2.22 1.88 2.79; H7 -3.07 2.52 2.49; H8 -2.39 1.49 3.81; H9 -1.32 2.50 2.80; C10 1.86 -2.14 2.93; H11 2.28 -3.16 2.85; H12 2.62 -1.42 2.61; H13 1.62 -1.95 3.99; N14 0.63 -2.03 2.10; C15 -0.42 -2.86 2.76; H16 -0.61 -2.49 3.78; H17 -1.35 -2.84 2.18; H18 -0.08 -3.91 2.81; Cl19 -0.18 0.05 4.12; Cl20 2.13 1.39 2.38; Ti(s) 0.62 0.20 -1.22; Ti(s) 1.06 -2.56 0.09; Ti(s) -2.15 1.06 -0.18; Si(s) -1.16 -1.31 -0.26; Si(s) 0.20 2.44 -0.07; Ti(s) -3.67 -1.59 -0.18; Ti(s) 2.69 1.89 0.11"}, "doubts": ["Some of these results are doubtful; see the notes after them."], "notes_on_the_results": {"doubts": ["It has no spin in r²SCAN+rVV10, which would make the slab a stronger magnet. Its energy includes rev-vdW-DF2's change with spin less the clean slab's, of -0.04 eV.", "It had the program's warning on its electronic state: changed order, unconfirmed state.", "In DFT 2 of its 4 starts didn't stay whole, and the lowest of those became Ti(N(CH3)2)Cl2* + CH3NCH2*, so this minimum may be a high and short-lived one, whose energy is no guide to how strongly the face binds it."]}, "run_times": ["a search for a fragment's poses with the learned potential PET-MAD (110 atoms): 1,033 s on 16 vCPUs (AMD EPYC).", "relaxations with a learned potential, and not DFT (110 atoms): 16 s on one shared H100.", "rev-vdW-DF2 relaxation of a slab, 5 runs (90 to 110 atoms): 360 to 1,433 s each on 16 vCPUs (AMD EPYC, Intel Xeon).", "rev-vdW-DF2 single point on a slab, with a search for lower electronic states, 4 runs (90 to 110 atoms): 103 to 3,225 s each on 16 vCPUs (AMD EPYC, Intel Xeon).", "r²SCAN+rVV10 single point on a slab, with a search for lower electronic states, 2 runs (90 to 110 atoms): 168 to 481 s each on 16 vCPUs (AMD EPYC, Intel Xeon).", "optB88-vdW single point on a slab, with a search for lower electronic states (90 atoms): 2,312 s on 16 vCPUs (Intel Xeon).", "RPBE single point on a slab, with a search for lower electronic states (90 atoms): 973 s on 16 vCPUs (AMD EPYC).", "rev-vdW-DF2 single point on a slab, with a search for lower electronic states (110 atoms): 901 s on 32 vCPUs (AMD EPYC).", "rev-vdW-DF2 force constants of an adsorbate by finite differences in the DFT code, 4 runs (110 atoms): 1,120 to 2,581 s each on 16 vCPUs (AMD EPYC, Intel Xeon).", "optB88-vdW single point on a slab, with a search for lower electronic states (110 atoms): 1,366 s on 32 vCPUs (Intel Xeon).", "RPBE single point on a slab, with a search for lower electronic states (110 atoms): 529 s on 32 vCPUs (AMD EPYC)."]}